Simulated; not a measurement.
{"formula": "TiPd", "space_group": "P4/mmm", "property": "a calculation that gave no result", "of": {"calculation": "magnetocrystalline anisotropy", "settings": {"functional": "r2SCAN", "self-consistent": false}}, "method": {"name": "magnetocrystalline anisotropy, for the crystal as relaxed in r²SCAN", "program": "dft"}, "notes": ["The remaining notes are on the crystal's structure and ground state.", "r²SCAN can give a metal moments that are too large, or that the real one lacks, and can choose the wrong order."], "structure": {"cell": {"a": 2.832, "c": 3.85}, "sites": [["Ti", "1a", 0, 0, 0], ["Pd", "1d", 0.5, 0.5, 0.5]], "relaxed_in": "r²SCAN", "starting_structure": "a calculated one from the Alexandria database"}, "ground_state": {"method": "r²SCAN", "program": "dft", "energy_above_hull_meV_per_atom": 9, "magnetic_order": "antiferromagnetic"}, "notes_on_the_results": {"notes": ["The anisotropy is not settled, since the spins' response to spin–orbit coupling could not be solved.", "The remaining notes are on the crystal's structure and ground state.", "Another structure of this formula, one built by analogy in space group P31m, lies 9 meV per atom below the crystal."]}, "run_times": {"this_calculation": ["r²SCAN single point with force-theorem magnetic anisotropy, stopped by an error (4 atoms, 845 k-points, spin-polarised): 14 s on 16 vCPUs (Intel Xeon)."]}}